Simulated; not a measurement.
{"film": "amorphous Y₂O₃", "guest": "Pd", "method": "Plane-wave PAW DFT in our DFT code, at Γ, in fixed periodic cells with one added atom of the guest. Many starts were proposed by a learned potential, and r²SCAN found every structure here, with a cutoff of 330 eV, coarse grids and a held total spin. Energies are single points at those structures, with a free spin and the program's search for lower electronic states, in r²SCAN, r²SCAN+rVV10 and PBEsol at 570 eV, and in HSE06 and DD-PBE0 at 510 eV. (The cutoffs are smooth, and the program's warnings quote their upper ends, 10% higher.) Another method may prefer another site, spin or path than r²SCAN's. DD-PBE0 is PBE0 with 1/ε∞ of exact exchange, here 0.26. A full shell with a wide gap was tested for a magnetic state only in r²SCAN. There is no spin–orbit coupling, and no thermal or zero-point term. A cell's highest filled and lowest empty Kohn–Sham levels are given where they lie at the guest, shifted for its images, which can put them outside the gap.", "cells": "The film is modelled by 6 periodic cells, with no surface, which were chosen from 12 for a low energy and a wide gap. First the learned potential PET-MAD-S 1.6 quenched them from the melt at a median rate of about 600 K/ps, with springs to keep hot anions from pairing. r²SCAN, in an earlier build of our DFT code, then aged each by keeping whichever of over 100 local disturbances lowered it, and r²SCAN+rVV10 relaxed it to zero stress. This record uses 2 of them.", "check_against_measurements": "We found no measured energy of solution or charge level to check these against. Ten ions' bonds in silica, two silicate glasses and As₂Se₃ were a mean of 3.7% from those in X-ray absorption, and mostly too long, which missed our mark of 3%. The measured ions have compensating charges nearby, which these lack, and six are in a glass of another composition.", "known_errors": "Cells scatter by a median 0.14 eV, and in 10 trials another seed's first search moved the stablest energy by a mean of 0.15 eV (each about 6% of a typical one), and at worst by 0.65 eV. In cells four times as large, 9 energies at charge +1 moved by a mean of 0.02 eV (about 1%), 16 at +2 by 0.10 eV (2%), and 10 at higher charges by 0.25 eV (5%), and at worst by 0.53 eV. About a tenth of charged sites have a potential that is centred away from the guest, and can be further off. VASP's r²SCAN, at the same structures, differed from 21 energies of solution by a mean of 0.04 eV (1.5%). A search twice as hard found a site over 0.1 eV lower for 16 of 81 charges, and ended that much higher for 3. Real films have rarer and deeper sites, and other defects, than a few small cells do, and their density may differ.", "film_alone": {"atoms_in_a_cell": {"O": 63, "Y": 42}, "density_g_per_cm3": 5.17, "r²SCAN_permittivity_at_Γ_as_a_median_of_three_cells": {"static": 17.87, "optical": 3.85}, "gap_at_Γ_eV": {"r²SCAN": 4.31, "r²SCAN+rVV10": 4.23, "PBEsol": 3.71, "HSE06": 5.28, "DD-PBE0": 6.1}}, "definitions": "An energy of solution is that of moving one atom from its own crystal (fcc Pd, relaxed in each semilocal method on a dense mesh), or from the vacuum, to the lowest site found in a cell. Any electrons go to or from the middle of that method's gap. A real contact sets another Fermi level, and each eV higher adds the charge × 1 eV, so a negative energy needn't mean that the metal dissolves. A charge is the whole cell's, and needn't be the guest's oxidation state. Its images are corrected by Kumagai and Oba's scheme. Charges from −1 to +2 were tried. A learned potential relaxed over 100 starts in a cell, in its voids and its bonds, and at each charge r²SCAN relaxed the lowest few and some others. In cell 2 r²SCAN also started from low sites found there for Ni, Ru, Fe and Pt. The guest replaces no atom, so a slow reaction with the film could end lower. A charge has values only if r²SCAN leaves no loose electron, hole or spin in the film in at least half of the cells, though the film's own bonds may take up or give a pair of electrons. A level under 0 or over the gap lies in a band. Two of the film's atoms count as bonded up to 0.33 Å over their covalent radii's sum, unless both are Si, Ge, B or P and they share two or more N, O or C neighbours. A bond is listed as broken or made only if their distance also changes by over 0.5 Å, and a metal's contacts with metals, Si or Ge aren't listed.", "stablest_charge_at_mid-gap": {"r²SCAN": "0", "r²SCAN+rVV10": "0", "PBEsol": "0", "HSE06": "0"}, "its_mean_energy_of_solution_eV": {"from_the_free_atom": {"r²SCAN": -3.14, "r²SCAN+rVV10": -3.6, "PBEsol": -3.61}}, "references'_moments_μB": {"an_atom_of_its_crystal": {"r²SCAN": 0.4, "r²SCAN+rVV10": 0.4, "PBEsol": 0.2}}, "mean_charge_levels_over_the_valence_edge_eV": {"r²SCAN": {"+2/0": 1.58, "0/−1": 3.65}, "r²SCAN+rVV10": {"+2/0": 1.57, "0/−1": 3.62}, "PBEsol": {"+2/0": 1.32, "0/−1": 3.54}, "HSE06": {"+2/0": 2.29, "0/−1": 4.59}, "DD-PBE0": {"+2/0": 2.74, "0/−1": 5.03}}, "methods_agree_on": {"the_stablest_charge": true, "the_sign_from_its_crystal": true, "the_sign_from_the_free_atom": true}, "by_charge": {"−1": {"mean_from_its_crystal_eV": {"r²SCAN+rVV10": 2.35}, "mean_from_the_free_atom_eV": {"r²SCAN": -1.64, "r²SCAN+rVV10": -2.09, "PBEsol": -1.93, "HSE06": -0.26, "DD-PBE0": -0.23}, "r²SCAN_lowest_sites": {"cell 1": {"charge_correction_in_that_eV": 0.07, "film's_bonds_changed": {"broken": {"Y–O": 6}, "made": {"Y–O": 5}}, "neighbours_Å": "O 2.24, O 2.31, O 2.62, Y 2.77, Y 2.80", "guest's_Bader_charge_e": -0.6, "cell's_moment_μB": 1.0, "guest's_Hirshfeld_moment_μB": 0.24, "highest_filled_level": {"over_the_film's_valence_edge_eV": 2.37, "share_on_the_guest": 0.36}, "lowest_empty_level": {"over_the_film's_valence_edge_eV": 3.29, "share_on_the_guest": 0.33}}, "cell 2": {"from_its_crystal_eV": 2.47, "charge_correction_in_that_eV": 0.1, "film's_bonds_changed": {"broken": {"Y–O": 6}, "made": {"Y–O": 5}}, "guest's_Bader_charge_e": -0.6, "cell's_moment_μB": 1.0, "guest's_Hirshfeld_moment_μB": 0.33, "highest_filled_level": {"over_the_film's_valence_edge_eV": 2.41, "share_on_the_guest": 0.42}, "lowest_empty_level": {"over_the_film's_valence_edge_eV": 3.27, "share_on_the_guest": 0.4}}}}, "0": {"mean_from_the_free_atom_eV": {"r²SCAN": -3.14, "r²SCAN+rVV10": -3.6, "PBEsol": -3.61}, "r²SCAN_lowest_sites": {"cell 1": {"film's_bonds_changed": {"broken": {"Y–O": 6}, "made": {"Y–O": 7}}, "neighbours_Å": "O 2.00, O 2.02, Y 3.00", "guest's_Bader_charge_e": -0.19, "cell's_moment_μB": 0, "highest_filled_level": {"over_the_film's_valence_edge_eV": 1.21, "share_on_the_guest": 0.62}}, "cell 2": {"from_its_crystal_eV": 1.09, "film's_bonds_changed": {"broken": {"Y–O": 6}, "made": {"Y–O": 7}}, "neighbours_Å": "O 2.02, O 2.03, Y 2.71, Y 2.96", "guest's_Bader_charge_e": -0.16, "cell's_moment_μB": 0, "highest_filled_level": {"over_the_film's_valence_edge_eV": 1.15, "share_on_the_guest": 0.64}}}}, "+1": {"mean_from_its_crystal_eV": {"r²SCAN+rVV10": 1.51, "PBEsol": 1.61}, "mean_from_the_free_atom_eV": {"r²SCAN+rVV10": -2.93, "PBEsol": -2.84, "HSE06": -1.8, "DD-PBE0": -1.85}, "r²SCAN_lowest_sites": {"cell 1": {"charge_correction_in_that_eV": 0.01, "film's_bonds_changed": {"broken": {"Y–O": 6}, "made": {"Y–O": 8}}, "guest's_Bader_charge_e": 0.31, "cell's_moment_μB": 1.0, "guest's_Hirshfeld_moment_μB": 0.62, "highest_filled_level": {"over_the_film's_valence_edge_eV": 0.47, "share_on_the_guest": 0.48}, "lowest_empty_level": {"over_the_film's_valence_edge_eV": 1.63, "share_on_the_guest": 0.59}}, "cell 2": {"from_its_crystal_eV": 1.53, "charge_correction_in_that_eV": 0.07, "film's_bonds_changed": "none", "neighbours_Å": "O 2.08, O 2.12, O 2.31, O 2.48, Y 2.87", "guest's_Bader_charge_e": 0.38, "cell's_moment_μB": 1.0, "guest's_Hirshfeld_moment_μB": 0.65, "highest_filled_level": {"over_the_film's_valence_edge_eV": 1.18, "share_on_the_guest": 0.5}, "lowest_empty_level": {"over_the_film's_valence_edge_eV": 2.64, "share_on_the_guest": 0.61}}}}}, "doubts": ["Some of these results are doubtful; see the notes after them."], "notes_on_the_results": {"doubts": ["At charge 0 in cell 2, the film ends 0.11 eV lower in r²SCAN once the guest is taken out again, and that gain isn't counted."]}, "run_times": ["the guest's starting places, by geometry alone, 2 runs: 9 to 11 s each on 4 vCPUs (AMD EPYC 9755).", "relaxations with a learned potential, and not DFT, 16 runs (106 atoms): 6 to 14 s each on one shared H100.", "relaxations at each charge, in r²SCAN at the searches' cutoff, in our DFT code, 2 runs (106 atoms): 133 to 136 s each on one H100.", "single points in r²SCAN, then r²SCAN+rVV10, then PBEsol, with the search for lower states, in our DFT code, 10 runs (105 to 106 atoms): 119 to 607 s each on 8 vCPUs (AMD EPYC, AMD EPYC 9755).", "single points in HSE06, then DD-PBE0, with the search for lower states, in our DFT code, 2 runs (105 atoms): 14 to 20 s each on one H200.", "relaxations of the film with the guest taken out, in r²SCAN at the searches' cutoff, in our DFT code, 5 runs (105 atoms): 203 to 725 s each on 4 vCPUs (AMD EPYC 9755).", "single points in HSE06, then DD-PBE0, with the search for lower states, in our DFT code, 8 runs (106 atoms): 27 to 59 s each on one H100.", "relaxations at each charge, in r²SCAN at the searches' cutoff, in our DFT code, 4 runs (106 atoms): 799 to 1,047 s each on 4 vCPUs (AMD EPYC 9755).", "single points in r²SCAN, with the search for lower states, in our DFT code, 4 runs (105 atoms): 82 to 387 s each on 8 vCPUs (AMD EPYC 9755).", "the free atom in r²SCAN, in our DFT code (1 atoms): 465 s on 8 vCPUs (AMD EPYC).", "the free atom in r²SCAN+rVV10, in our DFT code (1 atoms): 400 s on 8 vCPUs (AMD EPYC).", "the free atom in PBEsol, in our DFT code (1 atoms): 123 s on 8 vCPUs (AMD EPYC).", "the free atom in HSE06, in our DFT code (1 atoms): 120 s on 8 vCPUs (AMD EPYC).", "the free atom in DD-PBE0, in our DFT code (1 atoms): 113 s on 8 vCPUs (AMD EPYC 9755).", "the guest's own crystal, relaxed in r²SCAN, in our DFT code (1 atoms): 10 s on 8 vCPUs (AMD EPYC).", "the guest's own crystal, relaxed in r²SCAN+rVV10, in our DFT code (1 atoms): 13 s on 8 vCPUs (AMD EPYC).", "the guest's own crystal, relaxed in PBEsol, in our DFT code (1 atoms): 11 s on 8 vCPUs (AMD EPYC)."]}